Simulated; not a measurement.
{"formula": "YScCuZn", "space_group": "F-43m", "property": "orbital make-up of the electronic states", "method": {"name": "r²SCAN, with Löwdin's projections of the states", "program": "our DFT code", "known_error": "In our tests on 61 crystals, our DFT code and VASP agreed within 0.05 eV on a centre and 1 point on a share nine times in ten, but another choice of orbitals often changes a share by 10 to 60% of itself, and typically moves a centre by 0.1 eV, or by 0.3 for an early metal's d and 0.7 for a metal's p."}, "notes": ["Our DFT code projects the states on free atoms' orbitals, made orthogonal by Löwdin's method, and our own script averages over energy, so counts and shares are approximate.", "A shell's centre is the mean energy of the middle 80% of its filled states, over all its element's atoms, and its marks are the means around their 10% and 90% points. Its count includes its share of the bonds, so a formally empty shell has one too.", "In our tests against measurement (in arXiv:1505.05245 and arXiv:2007.11150), r²SCAN put the d states of Zn and Cd 1.6 to 3.2 eV too high.", "Energies are from the Fermi level, and states are counted down to −12 eV, or −17 for Y 4d, Sc 3d and Zn 3d. A shell may have gaps between its marks, so its centre is a mean and needn't be a level. Weight in a distant band can pull a mark far out, and the centre too.", "Densities of states are of both spins, and are converged to about 5%, except beside narrow peaks and in dips. Those at the Fermi level are averaged over about 0.1 eV, so beside a steep edge they take in its tail.", "The rest of the states lies in shells that aren't named, such as most elements' outer s, or in no orbital, as between the atoms. Most metals' empty p shells aren't projected on, so their neighbours' counts and shares take in part of that weight.", "The d shells of Y and Sc are wide enough to take in part of the neighbours' states, so their weight in the filled states and at the Fermi level can be too high."], "structure": {"cell": {"a": 6.813}, "sites": [["Y", "4a", 0, 0, 0], ["Sc", "4b", 0.5, 0.5, 0.5], ["Cu", "4c", 0.25, 0.25, 0.25], ["Zn", "4d", 0.75, 0.75, 0.75]], "relaxed_in": "r²SCAN", "starting_structure": "a calculated one from the Alexandria database"}, "values": {"filled_shells": {"Y 4d": {"electrons_per_atom": 2.6, "centre_eV": -1.95, "lower_mark_eV": -4.5, "upper_mark_eV": -0.3}, "Sc 3d": {"electrons_per_atom": 1.9, "centre_eV": -1.61, "lower_mark_eV": -4.1, "upper_mark_eV": -0.2}, "Cu 3d": {"electrons_per_atom": 9.7, "centre_eV": -3.12, "lower_mark_eV": -3.4, "upper_mark_eV": -2.7}, "Zn 3d": {"electrons_per_atom": 9.9, "centre_eV": -7.29, "lower_mark_eV": -7.3, "upper_mark_eV": -7.2}}, "states_at_the_fermi_level_per_eV_per_atom": 0.71, "mean_states_per_eV_per_atom_in_ranges_from_the_fermi_level": {"−1.5 to 0 eV": 0.66, "−0.3 to 0 eV": 0.66, "0 to 0.3 eV": 0.78, "0 to 1.5 eV": 0.91}, "shares_at_the_fermi_level_percent": {"Y 4d": 33, "Sc 3d": 31, "Cu 3d": 5, "the rest": 31}, "states_at_the_fermi_level_per_eV_per_atom_of_its_element": {"Y 4d": 0.94, "Sc 3d": 0.88, "Cu 3d": 0.14, "Zn 3d": 0.012}}, "ground_state": {"method": "r²SCAN", "program": "our DFT code", "energy_above_hull_meV_per_atom": 39, "magnetic_order": "none"}, "notes_on_the_results": {"notes": ["Within 1.5 eV of the Fermi level the density of states, per eV and atom and averaged over about 0.1 eV, is highest (1.56) at +1.35 eV. Within 1.5 eV of the Fermi level it is lowest (0.17) at +0.90 eV."]}, "run_times": {"this_property": ["Our DFT code, r²SCAN single point with density of states (4 atoms, 9×9×9 k-mesh, 17×17×17 k-mesh for the density of states): 17 s on 4 vCPUs (AMD EPYC)."]}}